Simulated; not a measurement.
{"formula": "Ho3CuGeS7", "space_group": "P6_3", "property": "piezoelectric response", "method": {"name": "r²SCAN, from the Berry phases and stresses of strained cells, the Born charges and the vibrations at Γ, at 0 K", "program": "our DFT code", "known_error": "In our tests of r²SCAN on three crystals like wurtzite, d₃₃ was 2 to 20% from the measured one, and a soft crystal's coefficients, or those whose electrons' and atoms' parts largely cancel, can be much further off; none of those tests used our PAW files with 4f in the core."}, "notes": ["The coefficients are the independent ones of one domain, in Voigt's notation, with x along a and y in the plane of a and b. e is for a held strain, and d for a free crystal. Both change sign in the inverted crystal.", "The remaining notes are on the crystal's structure and ground state.", "Ho is calculated as trivalent, with its 4f electrons held in the core, so their moment and levels are left out. Its PAW file is pslibrary's, regenerated with an added f projector that was set by agreement with VASP.", "r²SCAN puts Cu's and Ag's filled d levels too high, so such a compound's gap is typically 0.6 to 1.1 eV too narrow, and can close."], "values": {"largest_longitudinal_e_C_per_m2": 1.69, "largest_longitudinal_d_pC_per_N": 63.2, "largest_shear_d_pC_per_N": 66.6, "size_of_hydrostatic_d_pC_per_N": 20.1, "largest_longitudinal_g_mV_m_per_N": 247, "largest_thickness_coupling_k2_percent": 24.4, "largest_shear_thickness_coupling_k2_percent": 27.3, "largest_clamped_film_e31f_C_per_m2": 1.8, "largest_harvesting_figure_GPa": 17.1, "e_C_per_m2": {"e14": -0.08, "e15": -0.28, "e31": -0.29, "e33": 1.69}, "d_pC_per_N": {"d14": -1.9, "d15": -6.8, "d31": -21.6, "d33": 63.2}, "elastic_constants_GPa": {"C11": 134, "C12": 43.2, "C13": 56.0, "C33": 64.9, "C44": 41.1}}, "structure": {"cell": {"a": 9.761, "c": 5.861}, "sites": [["Ho", "6c", 0.1385, 0.3588, 0], ["Cu", "2a", 0, 0, 0.4235], ["Ge", "2b", "1/3", "2/3", 0.5808], ["S", "2b", "1/3", "2/3", 0.2062], ["S", "6c", 0.0971, 0.5751, 0.7412], ["S", "6c", 0.1042, 0.2598, 0.4477]], "relaxed_in": "r²SCAN", "starting_structure": "a calculated one from the Materials Project"}, "ground_state": {"method": "r²SCAN", "program": "our DFT code", "energy_above_hull_meV_per_atom": 0, "magnetic_order_without_4f_moments": "none"}, "notes_on_the_results": {"notes": ["The longitudinal e is largest in size along c, at +1.69 C/m². Of that, +0.10 comes from the electrons with the atoms held, and +1.59 from the atoms' shifts, to which the vibration at 182 cm⁻¹ (74% S and 20% Ho, by kinetic energy) gives +1.09.", "A plate's most nearly longitudinal thickness vibration has a coupling k² of up to 24.4%, with the plate's normal along c. Along it, the static permittivity with the cell held is 15.4, and the stiffness against stretching is 65 GPa. A shear thickness vibration's k² is up to 27.3%, with the normal along any direction 32° from c. Its motion is along (x, y, z) = (0.71, −0.02, −0.70) if the normal lies between x and z, with an e of 0.99 C/m² in size and a stiffness at zero field of 19.3 GPa. The static permittivity along that normal is 15.2.", "In a film that its substrate holds in the plane, the transverse coefficient e₃₁,f, which is the charge on its faces for a stretch in the plane, is up to 1.80 C/m² in size, with the film's normal along any direction 19° from c. With that normal, e₃₁,f is −1.80 C/m² for a stretch along (x, y, z) = (−0.01, 1.00, 0.00) if the normal lies between x and z, against −1.25 for one across that. Of the −1.80, −0.09 comes from the electrons with the atoms held, and −1.71 from the atoms' shifts. The harvesting figure e₃₁,f²/ε is up to 17.1 GPa, with the normal along any direction 13° from c, where e₃₁,f is 1.79 C/m² in size and the film's relative permittivity is 21.2.", "In size, the largest longitudinal d is 63.2 pC/N, along c. The largest voltage coefficient g of a plate with electrodes on its faces, which is d over the free crystal's permittivity, both along its normal, is 247 mV m/N, along c. The largest shear coefficient of any cut is 66.6 pC/N in size, with the field along any direction 35° from c, and the shear in a plane that contains the field. The hydrostatic coefficient, which is the polarisation that an equal pressure on all sides gives, is 20.1 pC/N in size. For a field along the polar axis, in whichever sense gives the larger result, the least of the three principal strain coefficients is −21.6 pC/N."]}, "run_times": {"this_property": ["Our DFT code, r²SCAN DFPT Γ-point phonons, permittivity and Born charges with their ground state (24 atoms, 45 k-points, 288-point k-mesh for the field's response in a reduced basis): 23 min on 16 vCPUs (AMD EPYC).", "Our DFT code, r²SCAN single point with Berry-phase polarisation, 3 runs (24 atoms, 45 k-points): 25 to 32 s each on 4 vCPUs (AMD EPYC), summing to 87 s.", "Our DFT code, r²SCAN single point with Berry-phase polarisation, 2 runs (24 atoms, 45 k-points): 18 to 23 s each on 16 vCPUs (AMD EPYC).", "Together these used 6.4 vCPU-hours."]}}